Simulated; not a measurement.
{"formula": "Ba2Ag(BO3)2", "space_group": "C2/m", "property": "magnetic ground state among collinear orders", "method": {"name": "r²SCAN", "program": "dft", "known_error": "On insulators without a U in our tests, it told rightly whether a magnet has a net moment or is an antiferromagnet in 124 of 135, missed measured ordered moments by 0.4 μB on average, and gave an order to 9 of 22 that really have none. Its competing phases and elements may have used one too. Put on one zero, their energies agreed within 0.13 meV per atom in nine of ten, but about one magnetic run in fifty ended in another state."}, "notes": ["The moments are spins alone, and a site's is that within a sphere whose radius is about 0.4 of its atom's shortest bond.", "A label such as O2 counts that element's sites, in the structure's order."], "caution": "Some of these results are doubtful; see the notes after them.", "structure": {"cell": {"a": 10.589, "b": 5.175, "c": 6.362, "beta": 115.41}, "sites": [["Ag", "2a", 0, 0, 0], ["Ba", "4i", 0.1963, 0, 0.7003], ["B", "4i", 0.4809, 0, 0.2366], ["O", "4i", 0.3404, 0, 0.1605], ["O", "8j", 0.0594, 0.2729, 0.2813]], "relaxed_in": "r²SCAN", "starting_structure": "a calculated one from the Alexandria database"}, "values": {"magnetic_order": "antiferromagnetic", "kind_of_order_is_decided_in_this_method": true, "net_moment_μB_per_formula_unit": 0.0, "site_moments_μB": {"Ag": [0.31, -0.31], "O2": [0.06, -0.06]}, "list_of_orders": [{"order": "the ground state's order (spins opposed in all of the Ag–Ag pairs at 5.17 Å and all at 6.36 Å)", "energy_meV_per_magnetic_atom": -25}, {"order": "spins opposed in all of the Ag–Ag pairs at 5.17 Å and none at 6.36 Å", "energy_meV_per_magnetic_atom": -25}, {"order": "parallel spins (0.1 μB on Ag)", "energy_meV_per_magnetic_atom": 0}]}, "ground_state": {"method": "r²SCAN", "program": "dft", "energy_above_hull_meV_per_atom": 0}, "notes_on_the_results": {"notes": ["By their coarse meshes of k-points, the list's energies can be several meV off.", "Spins are opposed in all of the Ag–Ag pairs at 5.17 Å and in half at 5.89 Å. The spins form alternating (1 1 −1) layers, 4.0 Å apart.", "This is the lowest state found from seven collinear starts. The list's distances and energies, per Ag, are from rougher runs with fewer k-points, on the structure relaxed from parallel spins. With the two compared states relaxed and with the full k-points, this state lies 34 meV per Ag below parallel spins. In the list, the state at 0 is a metal.", "Without a U, the gap in r²SCAN of a compound with moments on an open d shell can be several times too narrow."]}}